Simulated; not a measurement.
{"formula": "Na2Si2O5", "space_group": "P2_1/c", "property": "refractive index and optical absorption", "method": {"name": "r²SCAN by independent particles, moved to HSE06's gap, without excitons, local fields, phonons or spin–orbit coupling", "program": "dft", "known_error": "In our tests on 54 crystals with direct gaps over 1.2 eV, it missed the refractive index measured below the gap by 3% on average, while Abbe numbers were about a quarter too high, and absorption near the edge was often only half the measured."}, "notes": ["The onsets share the error of HSE06's gap. In our tests on 19 crystals other than halides to which it gave over 6 eV, HSE06 missed the measured gap, mostly an edge of absorption, by 0.65 eV on average, and was usually too narrow.", "The remaining notes are on the crystal's structure and ground state.", "The gap in r²SCAN is typically 20 to 30% too narrow, by our tests."], "values": {"refractive_index_at_long_wavelengths": 1.51, "electronic_permittivity": 2.27, "refractive_index_at_589_nm": 1.52, "refractive_index_at_589_nm_by_polarisation": {"along b": 1.51, "nearly perpendicular to the bc plane": 1.51, "at 6° from c": 1.53}, "birefringence_at_long_wavelengths": 0.019, "birefringence_at_589_nm": 0.019, "abbe_number": 74, "onset_of_direct_absorption_at_1_per_μm_eV": 6.57, "onset_above_band_gap_eV": 0.19, "onset_of_direct_absorption_at_10_per_μm_eV": 8.13, "direct_absorption_at_589_nm_per_μm": 0, "efficiency_of_an_ideal_solar_cell_0.5_μm_thick_by_direct_absorption_percent": 0.0}, "measured": ["Measured: refractive index 1.515 (monoclinic, at 589 nm, greatest principal value).", "Measured: refractive index 1.51 (monoclinic, at 589 nm, middle principal value).", "Measured: refractive index 1.5 (monoclinic, at 589 nm, least principal value).", "Measured: refractive index 1.507 (natrosilite (β), at 589 nm, least principal value)."], "structure": {"cell": {"a": 8.109, "b": 4.835, "c": 12.255, "beta": 104.01}, "sites": [["Na", "4e", 0.1204, 0.2467, 0.0565], ["Na", "4e", 0.363, 0.7246, 0.5275], ["Si", "4e", 0.0975, 0.7031, 0.2232], ["Si", "4e", 0.4728, 0.6817, 0.8183], ["O", "4e", 0.0485, 0.1252, 0.7326], ["O", "4e", 0.1103, 0.7323, 0.5986], ["O", "4e", 0.2743, 0.7457, 0.8202], ["O", "4e", 0.4055, 0.244, 0.5629], ["O", "4e", 0.4837, 0.1469, 0.2865]], "relaxed_in": "r²SCAN", "starting_structure": "a measured one from the Crystallography Open Database"}, "ground_state": {"method": "r²SCAN", "program": "dft", "energy_above_hull_meV_per_atom": 0, "magnetic_order": "none"}, "notes_on_the_results": {"notes": ["Every transition is moved up by 1.11 eV, which makes the least direct gap 6.39 eV, as in HSE06. That is also its band gap, to within 0.02 eV.", "The transition across r²SCAN's least direct gap, at Γ, is weak: its Kane energy 2|p|²/m is 0.93 eV, as a mean over polarisations. That is summed over the 2 transitions within about 0.03 eV of the lowest. The first transition at that point whose mean Kane energy is 1 eV or more lies 1.61 eV higher.", "Some polarisation reaches 1 per μm at 6.45 eV, and at 6.97 eV all of them do, a spread of 0.52 eV. The first polarisation lies along b and the last perpendicular to the ab plane, 90° apart."]}, "run_times": {"this_property": ["HSE06 single point with band energies (36 atoms, 12 k-points, bands at 7 k-points): 96 s on 16 vCPUs (Intel Xeon).", "r²SCAN single point with independent-particle optics, 2 runs (36 atoms, 36 k-points): 13 s (1 k-point for the optics, 66 empty bands) and 6.6 min (103 empty bands) on 16 vCPUs (AMD EPYC).", "Together these used 2.2 vCPU-hours."]}}